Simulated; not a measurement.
{"series": "The ions of Ti(NMe2)2(OH)ₙ, in the gas", "what_changes": "the number of OH ligands, n", "about": "These values are gathered from the members' own records, and the series may have further members that aren't given here. A pair of members is compared in the methods that have both. The methods disagree on it if two put it in opposite orders, each by more than any stated margin, and it's otherwise too close to tell if one is within that margin. Signs are counted likewise. A percentage is null where the mean size is within the margin. Agreement between methods doesn't show that they're right.", "quantities": [{"quantity": "the vertical ionisation energy, in eV", "methods_and_checks": ["Single points in PySCF, in a triple-zeta basis with diffuse functions (quadruple zeta for CCSD(T)), on ωB97X-D3(BJ) structures, with a shared spin–orbit shift and, unless the value is vertical, zero-point energy. A member may never have been made. The check that follows covers only the members that are marked as within it. On 24 measured vertical ionisation energies of transition metals' compounds (d⁰ and d¹⁰ halides and oxides, metallocenes and two carbonyls), ωB97M-V is off by a mean of 0.22 eV (2.3%), which passes the limit of 5% that was set beforehand, as do its trends."], "members": [{"member": "Ti(NMe2)2", "ωB97M-V": 5.8, "PBE0-D3(BJ)": 5.82, "r²SCAN-D4": 5.83, "B2GP-PLYP-D3(BJ)": 5.73, "CCSD(T)": 5.82}, {"member": "Ti(NMe2)2(OH)", "ωB97M-V": 6.36, "PBE0-D3(BJ)": 6.19, "r²SCAN-D4": 5.95, "B2GP-PLYP-D3(BJ)": 5.9}, {"member": "Ti(NMe2)2(OH)2", "ωB97M-V": 7.96, "PBE0-D3(BJ)": 7.72, "r²SCAN-D4": 7.5, "B2GP-PLYP-D3(BJ)": 7.92}], "agreement": {"margin": 0.05, "all methods": {"on_each_member's_sign": {"agree": 3, "disagree": 0}, "on_each_pair's_order": {"agree": 3, "disagree": 0}}, "PBE0-D3(BJ) against ωB97M-V": {"on_each_member's_sign": {"agree": 3, "disagree": 0}, "on_each_pair's_order": {"agree": 3, "disagree": 0}, "mean_difference": -0.13, "mean_absolute_difference_as_percent_of_the_mean_size": 2.1, "mean_absolute_difference_in_changes_between_members_as_percent_of_their_mean_size": 12.0}, "r²SCAN-D4 against ωB97M-V": {"on_each_member's_sign": {"agree": 3, "disagree": 0}, "on_each_pair's_order": {"agree": 3, "disagree": 0}, "mean_difference": -0.28, "mean_absolute_difference_as_percent_of_the_mean_size": 4.5, "mean_absolute_difference_in_changes_between_members_as_percent_of_their_mean_size": 22.7}, "B2GP-PLYP-D3(BJ) against ωB97M-V": {"on_each_member's_sign": {"agree": 3, "disagree": 0}, "on_each_pair's_order": {"agree": 3, "disagree": 0}, "mean_difference": -0.19, "mean_absolute_difference_as_percent_of_the_mean_size": 2.8, "mean_absolute_difference_in_changes_between_members_as_percent_of_their_mean_size": 19.4}}}, {"quantity": "the adiabatic ionisation energy, in eV", "methods_and_checks": ["Single points in PySCF, in a triple-zeta basis with diffuse functions (quadruple zeta for CCSD(T)), on ωB97X-D3(BJ) structures, with a shared spin–orbit shift and, unless the value is vertical, zero-point energy. A member may never have been made. Each ion has the lowest form that any start reached. Other isomers weren't searched for, and may lie lower. The check that follows covers only the members that are marked as within it. On 23 measured adiabatic ionisation energies of transition metals' compounds (small oxides, carbonyls, Cp compounds and three monofluorides), ωB97M-V is off by a mean of 0.22 eV (2.9%), which passes the limit of 5% that was set beforehand, as do its trends."], "members": [{"member": "Ti(NMe2)2", "ωB97M-V": 5.7, "PBE0-D3(BJ)": 5.73, "r²SCAN-D4": 5.77, "B2GP-PLYP-D3(BJ)": 5.66, "CCSD(T)": 5.75}, {"member": "Ti(NMe2)2(OH)", "ωB97M-V": 6.16, "PBE0-D3(BJ)": 6.02, "r²SCAN-D4": 5.82, "B2GP-PLYP-D3(BJ)": 5.78}, {"member": "Ti(NMe2)2(OH)2", "note": "In the reference determinant of B2GP-PLYP-D3(BJ), Ti(NMe2)2(OH)2⁺ is a mixture of spins (⟨S²⟩ is 0.99, against 0.75 for a pure doublet), which makes B2GP-PLYP-D3(BJ) less sure.", "ωB97M-V": 7.02, "PBE0-D3(BJ)": 6.81, "r²SCAN-D4": 6.69, "B2GP-PLYP-D3(BJ)": 7.11}], "agreement": {"margin": 0.05, "all methods": {"on_each_member's_sign": {"agree": 3, "disagree": 0}, "on_each_pair's_order": {"agree": 2, "disagree": 0, "too_close_to_tell": 1}}, "PBE0-D3(BJ) against ωB97M-V": {"on_each_member's_sign": {"agree": 3, "disagree": 0}, "on_each_pair's_order": {"agree": 3, "disagree": 0}, "mean_difference": -0.107, "mean_absolute_difference_as_percent_of_the_mean_size": 2.0, "mean_absolute_difference_in_changes_between_members_as_percent_of_their_mean_size": 18.2}, "r²SCAN-D4 against ωB97M-V": {"on_each_member's_sign": {"agree": 3, "disagree": 0}, "on_each_pair's_order": {"agree": 2, "disagree": 0, "too_close_to_tell": 1}, "mean_difference": -0.2, "mean_absolute_difference_as_percent_of_the_mean_size": 3.9, "mean_absolute_difference_in_changes_between_members_as_percent_of_their_mean_size": 31.1}, "B2GP-PLYP-D3(BJ) against ωB97M-V": {"on_each_member's_sign": {"agree": 3, "disagree": 0}, "on_each_pair's_order": {"agree": 3, "disagree": 0}, "mean_difference": -0.11, "mean_absolute_difference_as_percent_of_the_mean_size": 2.7, "mean_absolute_difference_in_changes_between_members_as_percent_of_their_mean_size": 35.6}}}, {"quantity": "the adiabatic electron affinity, in eV", "methods_and_checks": ["Single points in PySCF, in a triple-zeta basis with diffuse functions (quadruple zeta for CCSD(T)), on ωB97X-D3(BJ) structures, with a shared spin–orbit shift and, unless the value is vertical, zero-point energy. A member may never have been made. Each ion has the lowest form that any start reached. Other isomers weren't searched for, and may lie lower. The check that follows covers only the members that are marked as within it. On 36 measured adiabatic electron affinities of transition metals' compounds (mostly oxides and carbonyls, with only two halides), ωB97M-V is off by a mean of 0.20 eV (9.8%), which passes the limit of 12% that was set beforehand, as do its trends."], "members": [{"member": "Ti(NMe2)2", "note": "In the reference determinant of CCSD(T), Ti(NMe2)2⁻ is a mixture of spins (⟨S²⟩ is 1.24, against 0.75 for a pure doublet), which makes CCSD(T) and B2GP-PLYP-D3(BJ) less sure.", "ωB97M-V": 0.4, "PBE0-D3(BJ)": 0.25, "r²SCAN-D4": 0.19, "B2GP-PLYP-D3(BJ)": 0.18, "CCSD(T)": 0.44}, {"member": "Ti(NMe2)2(OH)", "note": "The methods disagree on the spin of Ti(NMe2)2(OH)⁻: the triplet is lower in PBE0-D3(BJ) and B2GP-PLYP-D3(BJ), by up to 0.10 eV. The relaxed Ti(NMe2)2(OH)⁻ is taken as the singlet in every method. In ωB97M-V, Ti(NMe2)2(OH)⁻ is a mixture of spins (⟨S²⟩ is 0.16, against 0.00 for a pure singlet), and no energy is corrected for that.", "ωB97M-V": 0.01, "PBE0-D3(BJ)": -0.09, "r²SCAN-D4": -0.02, "B2GP-PLYP-D3(BJ)": -0.16}, {"member": "Ti(NMe2)2(OH)2", "ωB97M-V": 0.48, "PBE0-D3(BJ)": 0.3, "r²SCAN-D4": 0.04, "B2GP-PLYP-D3(BJ)": 0.16}], "agreement": {"margin": 0.05, "all methods": {"on_each_member's_sign": {"agree": 1, "disagree": 0, "too_close_to_tell": 2}, "on_each_pair's_order": {"agree": 2, "disagree": 1}}, "PBE0-D3(BJ) against ωB97M-V": {"on_each_member's_sign": {"agree": 2, "disagree": 0, "too_close_to_tell": 1}, "on_each_pair's_order": {"agree": 2, "disagree": 0, "too_close_to_tell": 1}, "mean_difference": -0.143, "mean_absolute_difference_as_percent_of_the_mean_size": 48.3, "mean_absolute_difference_in_changes_between_members_as_percent_of_their_mean_size": 17.0}, "r²SCAN-D4 against ωB97M-V": {"on_each_member's_sign": {"agree": 1, "disagree": 0, "too_close_to_tell": 2}, "on_each_pair's_order": {"agree": 2, "disagree": 1}, "mean_difference": -0.227, "mean_absolute_difference_as_percent_of_the_mean_size": 76.4, "mean_absolute_difference_in_changes_between_members_as_percent_of_their_mean_size": 87.2}, "B2GP-PLYP-D3(BJ) against ωB97M-V": {"on_each_member's_sign": {"agree": 2, "disagree": 0, "too_close_to_tell": 1}, "on_each_pair's_order": {"agree": 2, "disagree": 0, "too_close_to_tell": 1}, "mean_difference": -0.237, "mean_absolute_difference_as_percent_of_the_mean_size": 79.8, "mean_absolute_difference_in_changes_between_members_as_percent_of_their_mean_size": 31.9}}}, {"quantity": "the peak of the total cross section for ionisation by electrons, in Å²", "methods_and_checks": ["The binary-encounter-Bethe (BEB) model, on PySCF's Hartree–Fock orbitals with its threshold moved to DFT's ionisation energy, or on G₀W₀'s levels from ωB97X-D3(BJ). Both have core potentials beyond Ne. On 1 measured peak cross section of a transition metal's compound, BEB on Hartree–Fock's levels is off by 0.30 Å² (2.0%), but that is too few to judge."], "members": [{"member": "Ti(NMe2)2", "BEB on Hartree–Fock's levels": 19.9, "BEB on G₀W₀'s levels": 23.0}, {"member": "Ti(NMe2)2(OH)", "BEB on Hartree–Fock's levels": 20.9, "BEB on G₀W₀'s levels": 24.1}, {"member": "Ti(NMe2)2(OH)2", "BEB on Hartree–Fock's levels": 22.1, "BEB on G₀W₀'s levels": 25.7}], "agreement": {"BEB on G₀W₀'s levels against BEB on Hartree–Fock's levels": {"on_each_member's_sign": {"agree": 3, "disagree": 0}, "on_each_pair's_order": {"agree": 3, "disagree": 0}, "mean_difference": 3.3, "mean_absolute_difference_as_percent_of_the_mean_size": 15.7, "mean_absolute_difference_in_changes_between_members_as_percent_of_their_mean_size": 22.7}}}, {"quantity": "the mean static electronic polarisability, in Å³", "methods_and_checks": ["ωB97M-V without its VV10 term, in PySCF, with all electrons in x2c-TZVPPall and diffuse functions. The polarisability is the electronic part alone, from the dipole in small static fields. The check that follows covers only the members that are marked as within it. On 16 measured polarisabilities (of hydrides, halides, three metallocenes and OsO4), ωB97M-V is off by a mean of 0.31 Å³ (3.6%), which passes the limit of 6% that was set beforehand, as do its trends."], "members": [{"member": "Ti(NMe2)2", "ωB97M-V": 20.0}, {"member": "Ti(NMe2)2(OH)", "ωB97M-V": 17.3}, {"member": "Ti(NMe2)2(OH)2", "ωB97M-V": 17.8}]}]}